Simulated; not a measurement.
{"formula": "C8H8Br2CoN4", "space_group": "I4_122", "property": "electric field gradients and quadrupole couplings", "method": {"name": "r²SCAN+rVV10", "program": "dft", "known_error": "In our tests on 74 crystals, none a known magnet or with a U, 83 quadrupole couplings lay typically 10% from the measured ones, but small ones can be far off, and in four salts with nearly degenerate d orbitals Fe's Mössbauer splittings were mostly 1.6 to 3 times too large."}, "notes": ["The gradients are for atoms at rest. Vzz is the tensor's principal value of largest size. A coupling is the size of eQVzz/h, for the isotope's tabulated quadrupole moment Q (Stone, IAEA, INDC(NDS)-0833, 2021). A site's number counts its element's sites in the structure's order.", "The gradients are those of the magnetic state, whose order, uneven filling of the orbitals or slight distortion can give a site a gradient or an asymmetry that the structure's symmetry forbids. Where it makes a site's atoms differ, the largest is given. An NQR line leaves out the hyperfine field of that order, which would split it.", "Our tests had no ²H, and no ¹⁴N in a molecule. Where water or a CH₃, NH₃ or NH₄ group turns, a measured coupling is an average, and can be far smaller.", "The remaining notes are on the crystal's structure and ground state.", "Without a U, the gap in r²SCAN+rVV10 of a compound with moments on an open d shell can be several times too narrow.", "r²SCAN+rVV10 can choose the wrong magnetic order, or give one to a crystal that really has none."], "caution": "Some of these results are doubtful; see the notes after them.", "values": {"sites": {"Co": {"Vzz_1e21_V_per_m2": -12.4, "asymmetry": 0.5, "isotope": "59Co", "quadrupole_coupling_size_MHz": 126, "highest_NQR_line_MHz": 26.4}, "C1": {"Vzz_1e21_V_per_m2": 3.33, "asymmetry": 0.15}, "C2": {"Vzz_1e21_V_per_m2": 3.38, "asymmetry": 0.98}, "C3": {"Vzz_1e21_V_per_m2": 4.05, "asymmetry": 0.69}, "N": {"Vzz_1e21_V_per_m2": -6.84, "asymmetry": 0.21, "isotope": "14N", "quadrupole_coupling_size_MHz": 3.38, "highest_NQR_line_MHz": 2.71}, "H1": {"Vzz_1e21_V_per_m2": 2.73, "asymmetry": 0.09, "isotope": "2H", "quadrupole_coupling_size_MHz": 0.189, "highest_NQR_line_MHz": 0.145}, "H2": {"Vzz_1e21_V_per_m2": 2.84, "asymmetry": 0.05, "isotope": "2H", "quadrupole_coupling_size_MHz": 0.196, "highest_NQR_line_MHz": 0.15}, "H3": {"Vzz_1e21_V_per_m2": 2.78, "asymmetry": 0.06, "isotope": "2H", "quadrupole_coupling_size_MHz": 0.192, "highest_NQR_line_MHz": 0.147}, "Br": {"Vzz_1e21_V_per_m2": 14.4, "asymmetry": 0.2, "Vzz_axis": "at right angles to c (towards a neighbouring Co)", "isotope": "79Br", "quadrupole_coupling_size_MHz": 108, "highest_NQR_line_MHz": 54.2}}}, "structure": {"cell": {"a": 7.478, "c": 19.612}, "sites": [["Co", "4a", 0, 0, 0], ["C", "8f", 0.583, 0.25, 0.125], ["C", "8f", 0.9403, 0.25, 0.125], ["C", "16g", 0.1621, 0.679, 0.9249], ["N", "16g", 0.1418, 0.6581, 0.1743], ["H", "8f", 0.0849, 0.25, 0.125], ["H", "8f", 0.4386, 0.25, 0.125], ["H", "16g", 0.0919, 0.6141, 0.9663], ["Br", "8d", 0.2437, 0.2437, 0]], "relaxed_in": "r²SCAN+rVV10", "starting_structure": "a measured one from the Crystallography Open Database"}, "ground_state": {"method": "r²SCAN+rVV10", "program": "dft", "energy_above_hull_meV_per_atom": 223, "magnetic_order": "antiferromagnetic"}, "notes_on_the_results": {"notes": ["By Löwdin's projections, Br's p orbital along the axis of Vzz holds 1.82 electrons, and the two across it 1.92 each on average. These counts move charge from anions to cations, so they compare only between sites with like neighbours, and to about 0.03 electron. In our tests an imbalance of under 0.2 electron followed the gradient poorly.", "Where the asymmetry is near 1, Vzz's sign and axis say little."]}, "run_times": {"this_property": ["r²SCAN+rVV10 single point with electric field gradients (46 atoms, 75 k-points, spin-polarised): 63 s on 16 vCPUs (AMD EPYC).", "r²SCAN+rVV10 single point (46 atoms, 75 k-points, spin-polarised): 73 s on 16 vCPUs (AMD EPYC).", "Together these used 36 vCPU-minutes."]}}